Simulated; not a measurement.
{"material": "La₂Sn₅ on SiGe(110)", "family": "metallic compounds on silicon and germanium", "design": {"semiconductor": "SiGe", "face": "(110)", "contact": "La2Sn5"}, "name": "La₂Sn₅ on SiGe(110)", "semiconductor": "SiGe", "semiconductor_face": "(110)", "contact": "La2Sn5", "contact_structure": "relaxed from COD 1563209", "contact_space_group": "Cmmm", "spin": "none, so any magnetic order is left out", "terminating_element": null, "segregated_element": null, "method": "Periodic cells of alternating semiconductor and contact, each with two interfaces and its own orientation of the contact, which takes the strain. The learned potential PET-MAD chose each cell's endings and arrangement. Our DFT code then relaxed all but the semiconductor's middle in r²SCAN (PAW, 480 eV). A barrier joins r²SCAN's Fermi level to the bulk's HSE06 band edges through the electrostatic potential in that middle, with spin–orbit coupling in the valence edge. It and the interface energy are means of the cell's two interfaces. The interface energy is against the bulk semiconductor and the strained contact, whose strain energy is the learned potential's, at the chemical potentials given, which are in the middle of any range that is left free, and against the pure element for any added atoms. That with no reservoir has each cell at the potentials that favour it least, of those that the two crystals allow. A relaxation has settled once its forces are under 0.12 eV/Å and the next step promises under 0.03 eV, or once they are under 0.35 eV/Å and two steps have gained under 0.03 eV.", "check_against_measurements": {"summary": "This method failed its comparison with measurements on such contacts. Against published barriers of 12 compound contacts on Si and Ge, half of them sputtered nitrides and most with one reading, it was 0.30 eV off (root mean square). The difference between two contacts was 0.36 eV off, which is worse than the 0.26 eV of predicting none, and had the right sign in only 7 of 18 pairs that differ by 0.2 eV or more. Three of the nitrides, including the worst miss, had an amorphous layer at the interface, which the calculation lacks, but it fails without them too. SiGe and interface energies are unchecked. So these values are this method's, and aren't known to be a real contact's.", "properties": {}}, "notes": ["every interface is clean and at 0 K; the search lets the outer 3 to 4 Å of each crystal mix, which for a reactive metal can take up most or all of the contact, as that may be only 11 Å thick", "the search is short and can miss the lowest arrangement, and the barriers have no image lowering or band bending", "the k-mesh is shifted to leave out the zone's centre, so states at a band's very edge aren't sampled; a negative barrier means that the Fermi level lies in the band, and its size is rough", "VASP supplied the band edges' small steps from the k-mesh to the true extrema, and the spin–orbit shift", "SiGe is an ordered crystal, which stands for the alloy with equal parts"], "caution": "Some of these results are doubtful; see the notes after them.", "electron_barrier_eV": 0.83, "hole_barrier_eV": 0.21, "hse06_band_gap_eV": 1.03, "interface_energy_J_per_m2": 0.38, "interface_energy_with_no_reservoir_J_per_m2": 1.01, "values_are": "means over the cells", "cells_without_a_result": 0, "barrier_standard_error_eV": 0.1, "barrier_standard_error_is": "from the 0.14 eV by which such a contact's cells usually scatter", "chemical_potentials_against_the_elements_eV": {"Si": 0.01, "Ge": 0.01, "La": -1.3, "Sn": -0.51}, "cells": [{"contact_face": "(010)", "contact_strains_percent": [3.7, -4.2], "area_angstrom2": 108.7, "formula": "Ge65La31Si66Sn60", "electron_barrier_eV": 0.85, "hole_barrier_eV": 0.19, "interface_energy_J_per_m2": 0.37, "rough_electron_barriers_at_the_semiconductors_upper_and_lower_faces_from_the_field_in_its_middle_eV": [0.71, 0.99], "k_mesh": [4, 2, 1], "largest_force_eV_per_angstrom": 0.075, "relaxation_settled": true, "thickest_mixed_layer_angstrom": 0.9, "contact_atoms": 91, "contact_atoms_over_3.6_angstrom_from_the_semiconductors": 76, "structure_from_the_learned_potential": {"lattice_angstrom": [[3.921, 5.545, 0.0], [-11.762, 11.089, 0.0], [0.753, 1.183, 50.362]], "species": ["Sn", "Sn", "Sn", "Sn", "Sn", "Sn", "Sn", "Sn", "Sn", "Sn", "La", "La", "La", "La", "La", "Si", "Si", "Si", "Ge", "Si", "Ge", "Ge", "Ge", "Ge", "Si", "Ge", "Ge", "Si", "Si", "Si", "Ge", "Ge", "Si", "Ge", "Si", "Si", "Si", "Si", "Si", "Si", "Ge", "Ge", "Ge", "Ge", "Ge", "Si", "Si", "Si", "Si", "Si", "Ge", "Ge", "Ge", "Ge", "Ge", "Si", "Si", "Si", "Si", "Si", "Ge", "Ge", "Ge", "Ge", "Ge", "Si", "Si", "Si", "Si", "Si", "Ge", "Ge", "Ge", "Ge", "Ge", "Si", "Si", "Si", "Si", "Si", "Ge", "Ge", "Ge", "Ge", "Ge", "Si", "Si", "Si", "Si", "Si", "Ge", "Ge", "Ge", "Ge", "Ge", "Si", "Si", "Si", "Si", "Si", "Ge", "Ge", "Ge", "Ge", "Ge", "Si", "Si", "Si", "Si", "Si", "Ge", "Ge", "Ge", "Ge", "Ge", "Si", "Ge", "Ge", "Si", "Ge", "Si", "Ge", "Ge", "Si", "Si", "Ge", "Ge", "Ge", "Si", "Si", "Si", "Si", "Si", "Ge", "Ge", "Ge", "Si", "Si", "Ge", "Ge", "Ge", "Si", "La", "Ge", "Si", "Si", "Si", "La", "La", "La", "La", "La", "Sn", "Sn", "Sn", "Sn", "Sn", "Sn", "Sn", "Sn", "Sn", "Sn", "La", "La", "La", "La", "La", "Sn", "Sn", "Sn", "Sn", "Sn", "Sn", "Sn", "Sn", "Sn", "Sn", "Sn", "Sn", "Sn", "Sn", "Sn", "La", "La", "La", "La", "La", "Sn", "Sn", "Sn", "Sn", "Sn", "Sn", "Sn", "Sn", "Sn", "Sn", "La", "La", "La", "La", "La", "Sn", "Sn", "Sn", "Sn", "Sn", "Sn", "Sn", "Sn", "Sn", "Sn", "Sn", "Sn", "Sn", "Sn", "Sn", "La", "La", "La", "La", "La"], "cartesian_positions_angstrom": [[-1.38, 8.416, -17.051], [-0.53, 4.044, -17.036], [-6.074, 7.346, -16.962], [-7.578, 16.219, -16.917], [-6.821, 11.794, -16.809], [-1.792, 10.602, -15.145], [-0.128, 1.876, -15.116], [-0.968, 6.229, -15.032], [-6.476, 9.592, -14.915], [-7.141, 13.97, -14.857], [-2.935, 3.447, -14.35], [1.861, 4.703, -14.163], [-3.783, 7.758, -14.136], [-9.325, 11.304, -13.952], [-4.294, 12.339, -13.922], [-1.834, 8.41, -11.876], [-9.764, 13.798, -11.886], [-5.973, 13.904, -11.881], [-3.925, 9.801, -11.888], [-5.858, 8.177, -11.868], [-0.093, 4.111, -11.885], [-7.758, 9.666, -11.873], [-7.845, 15.423, -11.861], [-3.854, 4.37, -11.744], [-2.002, 2.641, -11.724], [-5.888, 12.496, -9.884], [-1.909, 7.001, -9.88], [-0.036, 5.486, -9.884], [-7.832, 11.052, -9.878], [-3.93, 11.081, -9.866], [-9.775, 12.485, -9.859], [-5.885, 6.937, -9.808], [-7.826, 16.642, -9.809], [1.933, 6.866, -9.756], [-3.883, 5.622, -9.76], [-5.875, 13.846, -7.877], [-1.936, 8.338, -7.879], [-9.789, 13.865, -7.879], [-5.889, 8.32, -7.852], [-1.971, 2.753, -7.831], [-0.011, 4.146, -7.881], [-3.921, 9.706, -7.877], [-7.842, 9.714, -7.868], [-7.821, 15.252, -7.853], [-3.898, 4.186, -7.832], [-7.844, 11.09, -5.892], [-3.912, 5.561, -5.872], [-3.919, 11.081, -5.897], [-11.754, 11.087, -5.885], [-0.006, 5.53, -5.901], [-5.876, 12.476, -5.894], [-1.948, 6.949, -5.901], [-5.882, 6.936, -5.884], [-9.798, 12.487, -5.898], [1.958, 6.918, -5.871], [-5.881, 13.861, -3.921], [-1.96, 8.317, -3.921], [-5.881, 8.317, -3.921], [-9.802, 13.861, -3.921], [-1.96, 2.772, -3.921], [-7.841, 9.703, -3.921], [-3.921, 4.158, -3.921], [-3.921, 9.703, -3.921], [-7.841, 15.248, -3.921], [0.0, 4.158, -3.921], [-7.841, 11.089, -1.96], [-3.921, 5.545, -1.96], [-3.921, 11.089, -1.96], [0.0, 0.0, -1.96], [0.0, 5.545, -1.96], [-5.881, 12.475, -1.96], [-1.96, 6.931, -1.96], [-5.881, 6.931, -1.96], [-9.802, 12.475, -1.96], [1.96, 6.931, -1.96], [-5.881, 13.861, 0.0], [-1.96, 8.317, 0.0], [-5.881, 8.317, 0.0], [-9.802, 13.861, 0.0], [-1.96, 2.772, 0.0], [-7.841, 9.703, 0.0], [-3.921, 4.158, 0.0], [-3.921, 9.703, 0.0], [-7.841, 15.248, 0.0], [0.0, 4.158, 0.0], [-7.841, 11.089, 1.96], [-3.921, 5.545, 1.96], [-3.921, 11.089, 1.96], [-11.762, 11.089, 1.96], [0.0, 5.545, 1.96], [-5.881, 12.475, 1.96], [-1.96, 6.931, 1.96], [-5.881, 6.931, 1.96], [-9.802, 12.475, 1.96], [1.96, 6.931, 1.96], [-5.881, 13.861, 3.921], [-1.96, 8.317, 3.921], [-5.881, 8.317, 3.921], [1.96, 2.772, 3.921], [-1.96, 2.772, 3.921], [-7.841, 9.703, 3.921], [-3.921, 4.158, 3.921], [-3.921, 9.703, 3.921], [-7.841, 15.248, 3.921], [0.0, 4.158, 3.921], [-7.856, 11.084, 5.907], [-3.924, 5.524, 5.906], [-3.946, 11.113, 5.851], [-11.758, 11.065, 5.905], [0.011, 5.547, 5.896], [-5.898, 12.489, 5.903], [-1.963, 6.906, 5.845], [-5.887, 6.924, 5.872], [-9.815, 12.472, 5.874], [1.978, 6.938, 5.922], [-2.007, 8.344, 7.734], [-3.95, 9.729, 7.781], [-7.816, 15.195, 7.865], [-5.904, 8.327, 7.814], [-3.928, 4.115, 7.876], [-9.802, 13.848, 7.838], [0.002, 4.18, 7.881], [-7.859, 9.709, 7.894], [-1.941, 2.759, 7.932], [-5.854, 13.792, 7.937], [-2.206, 7.092, 9.726], [-5.94, 6.924, 9.738], [-9.802, 12.454, 9.783], [-4.002, 5.538, 9.825], [-7.834, 16.538, 9.855], [-0.082, 5.603, 9.852], [-3.87, 10.948, 9.846], [-7.821, 11.056, 9.915], [2.02, 6.943, 9.944], [-5.826, 12.415, 9.961], [-3.388, 9.168, 11.467], [1.942, 2.854, 11.699], [-5.72, 8.284, 11.744], [-7.653, 15.278, 11.942], [-7.765, 9.816, 11.986], [0.102, 4.409, 12.014], [-5.766, 13.726, 12.03], [-0.456, 7.558, 12.112], [-3.675, 5.124, 12.182], [-1.254, 2.345, 12.21], [0.756, 1.177, 12.968], [-5.667, 6.221, 12.984], [-8.095, 12.545, 14.092], [2.431, 5.596, 14.444], [-7.621, 8.069, 14.448], [-2.937, 9.304, 14.548], [-2.064, 4.499, 14.549], [0.667, 2.783, 15.324], [-0.258, 7.407, 15.374], [-6.408, 15.257, 15.361], [-5.638, 10.8, 15.385], [-4.764, 6.42, 15.494], [-6.062, 12.988, 17.252], [-0.624, 9.623, 17.278], [0.183, 5.188, 17.302], [-5.296, 8.612, 17.334], [-10.821, 11.795, 17.347], [-8.038, 10.233, 18.056], [-8.831, 14.573, 18.012], [-1.766, 2.41, 18.046], [-2.571, 6.865, 18.08], [-3.319, 11.354, 18.122], [-6.481, 15.169, 20.391], [0.584, 2.982, 20.379], [-0.201, 7.408, 20.369], [-4.897, 6.319, 20.43], [-5.694, 10.752, 20.416], [-7.652, 8.008, 20.477], [-8.436, 12.419, 20.46], [2.53, 5.728, 20.417], [-2.17, 4.636, 20.455], [-2.942, 9.088, 20.47], [-6.079, 12.978, 22.743], [-10.789, 11.854, 22.71], [0.182, 5.185, 22.712], [-0.587, 9.648, 22.753], [-5.292, 8.538, 22.758], [-8.038, 10.206, 22.946], [-8.829, 14.633, 22.931], [-1.779, 2.41, 22.913], [-2.538, 6.875, 22.936], [-3.334, 11.311, 22.936], [-6.48, 15.185, 25.35], [0.581, 2.975, 25.335], [-0.195, 7.416, 25.353], [-4.908, 6.318, 25.344], [-5.686, 10.76, 25.357], [-8.445, 12.416, 25.352], [2.536, 5.751, 25.354], [-2.174, 4.634, 25.339], [-2.959, 9.088, 25.356], [-7.672, 7.972, 25.352], [-8.039, 10.198, 27.763], [-8.825, 14.617, 27.777], [-1.755, 2.433, 27.769], [-2.56, 6.864, 27.761], [-3.332, 11.318, 27.777], [-10.785, 11.848, 27.967], [0.196, 5.204, 27.93], [-0.596, 9.633, 27.93], [-5.296, 8.54, 27.968], [-6.08, 12.969, 27.991], [-8.435, 12.389, 30.28], [2.556, 5.74, 30.233], [-2.165, 4.643, 30.213], [-2.966, 9.092, 30.232], [-7.651, 8.001, 30.279], [-6.442, 15.192, 30.313], [0.614, 2.986, 30.298], [-0.199, 7.414, 30.254], [-4.926, 6.303, 30.288], [-5.713, 10.744, 30.31], [-8.034, 10.2, 32.729], [-8.775, 14.64, 32.644], [-1.755, 2.428, 32.574], [-2.562, 6.86, 32.573], [-3.372, 11.299, 32.639]]}, "structure_relaxed_in_r2scan": {"lattice_angstrom": [[3.921, 5.545, 0.0], [-11.762, 11.089, 0.0], [0.758, 1.185, 50.366]], "species": ["Sn", "Sn", "Sn", "Sn", "Sn", "Sn", "Sn", "Sn", "Sn", "Sn", "La", "La", "La", "La", "La", "Si", "Si", "Si", "Ge", "Si", "Ge", "Ge", "Ge", "Ge", "Si", "Ge", "Ge", "Si", "Si", "Si", "Ge", "Ge", "Si", "Ge", "Si", "Si", "Si", "Si", "Si", "Si", "Ge", "Ge", "Ge", "Ge", "Ge", "Si", "Si", "Si", "Si", "Si", "Ge", "Ge", "Ge", "Ge", "Ge", "Si", "Si", "Si", "Si", "Si", "Ge", "Ge", "Ge", "Ge", "Ge", "Si", "Si", "Si", "Si", "Si", "Ge", "Ge", "Ge", "Ge", "Ge", "Si", "Si", "Si", "Si", "Si", "Ge", "Ge", "Ge", "Ge", "Ge", "Si", "Si", "Si", "Si", "Si", "Ge", "Ge", "Ge", "Ge", "Ge", "Si", "Si", "Si", "Si", "Si", "Ge", "Ge", "Ge", "Ge", "Ge", "Si", "Si", "Si", "Si", "Si", "Ge", "Ge", "Ge", "Ge", "Ge", "Si", "Ge", "Ge", "Si", "Ge", "Si", "Ge", "Ge", "Si", "Si", "Ge", "Ge", "Ge", "Si", "Si", "Si", "Si", "Si", "Ge", "Ge", "Ge", "Si", "Si", "Ge", "Ge", "Ge", "Si", "La", "Ge", "Si", "Si", "Si", "La", "La", "La", "La", "La", "Sn", "Sn", "Sn", "Sn", "Sn", "Sn", "Sn", "Sn", "Sn", "Sn", "La", "La", "La", "La", "La", "Sn", "Sn", "Sn", "Sn", "Sn", "Sn", "Sn", "Sn", "Sn", "Sn", "Sn", "Sn", "Sn", "Sn", "Sn", "La", "La", "La", "La", "La", "Sn", "Sn", "Sn", "Sn", "Sn", "Sn", "Sn", "Sn", "Sn", "Sn", "La", "La", "La", "La", "La", "Sn", "Sn", "Sn", "Sn", "Sn", "Sn", "Sn", "Sn", "Sn", "Sn", "Sn", "Sn", "Sn", "Sn", "Sn", "La", "La", "La", "La", "La"], "cartesian_positions_angstrom": [[-1.404, 8.398, -17.012], [-0.523, 4.063, -16.998], [-6.095, 7.357, -16.866], [-7.576, 16.208, -16.833], [-6.822, 11.796, -16.691], [-1.824, 10.56, -15.106], [-0.114, 1.911, -15.077], [-0.967, 6.234, -14.943], [-6.478, 9.603, -14.806], [-7.155, 13.956, -14.743], [-2.936, 3.456, -14.361], [1.865, 4.736, -14.113], [-3.794, 7.72, -14.088], [-9.374, 11.313, -13.864], [-4.258, 12.316, -13.828], [-1.846, 8.432, -11.865], [-9.758, 13.792, -11.896], [-6.006, 13.941, -11.885], [-3.943, 9.792, -11.889], [-5.844, 8.158, -11.835], [-0.092, 4.089, -11.865], [-7.733, 9.635, -11.867], [-7.867, 15.448, -11.827], [-3.87, 4.382, -11.761], [-1.99, 2.615, -11.74], [-5.874, 12.467, -9.89], [-1.911, 7.003, -9.882], [-0.039, 5.49, -9.873], [-7.848, 11.076, -9.872], [-3.911, 11.049, -9.842], [-9.795, 12.513, -9.84], [-5.872, 6.904, -9.794], [-7.841, 16.673, -9.785], [1.914, 6.884, -9.747], [-3.863, 5.6, -9.747], [-5.882, 13.853, -7.889], [-1.933, 8.336, -7.875], [-9.788, 13.881, -7.859], [-5.886, 8.305, -7.85], [-1.973, 2.757, -7.817], [-0.016, 4.147, -7.875], [-3.925, 9.689, -7.858], [-7.838, 9.702, -7.876], [-7.825, 15.262, -7.847], [-3.898, 4.182, -7.817], [-7.844, 11.087, -5.898], [-3.913, 5.561, -5.867], [-3.921, 11.08, -5.893], [-11.752, 11.088, -5.879], [-0.005, 5.531, -5.896], [-5.877, 12.476, -5.902], [-1.95, 6.949, -5.898], [-5.886, 6.934, -5.88], [-9.797, 12.487, -5.894], [1.958, 6.917, -5.868], [-5.881, 13.861, -3.921], [-1.96, 8.317, -3.921], [-5.881, 8.317, -3.921], [-9.802, 13.861, -3.921], [-1.96, 2.772, -3.921], [-7.841, 9.703, -3.921], [-3.921, 4.158, -3.921], [-3.921, 9.703, -3.921], [-7.841, 15.248, -3.921], [0.0, 4.158, -3.921], [-7.841, 11.089, -1.96], [-3.921, 5.545, -1.96], [-3.921, 11.089, -1.96], [0.0, 0.0, -1.96], [0.0, 5.545, -1.96], [-5.881, 12.475, -1.96], [-1.96, 6.931, -1.96], [-5.881, 6.931, -1.96], [-9.802, 12.475, -1.96], [1.96, 6.931, -1.96], [-5.881, 13.861, 0.0], [-1.96, 8.317, 0.0], [-5.881, 8.317, 0.0], [-9.802, 13.861, 0.0], [-1.96, 2.772, 0.0], [-7.841, 9.703, 0.0], [-3.921, 4.158, 0.0], [-3.921, 9.703, 0.0], [-7.841, 15.248, 0.0], [0.0, 4.158, 0.0], [-7.841, 11.089, 1.96], [-3.921, 5.545, 1.96], [-3.921, 11.089, 1.96], [-11.762, 11.089, 1.96], [0.0, 5.545, 1.96], [-5.881, 12.475, 1.96], [-1.96, 6.931, 1.96], [-5.881, 6.931, 1.96], [-9.802, 12.475, 1.96], [1.96, 6.931, 1.96], [-5.881, 13.861, 3.921], [-1.96, 8.317, 3.921], [-5.881, 8.317, 3.921], [1.96, 2.772, 3.921], [-1.96, 2.772, 3.921], [-7.841, 9.703, 3.921], [-3.921, 4.158, 3.921], [-3.921, 9.703, 3.921], [-7.841, 15.248, 3.921], [0.0, 4.158, 3.921], [-7.858, 11.087, 5.898], [-3.928, 5.531, 5.895], [-3.947, 11.114, 5.842], [-11.761, 11.059, 5.899], [0.008, 5.55, 5.888], [-5.899, 12.49, 5.896], [-1.964, 6.905, 5.835], [-5.891, 6.928, 5.867], [-9.821, 12.473, 5.866], [1.978, 6.937, 5.917], [-1.997, 8.347, 7.711], [-3.948, 9.726, 7.765], [-7.816, 15.185, 7.854], [-5.909, 8.336, 7.8], [-3.931, 4.123, 7.857], [-9.808, 13.844, 7.829], [-0.005, 4.19, 7.873], [-7.867, 9.713, 7.877], [-1.946, 2.77, 7.913], [-5.85, 13.784, 7.929], [-2.222, 7.097, 9.693], [-5.949, 6.93, 9.723], [-9.807, 12.455, 9.778], [-4.011, 5.55, 9.793], [-7.844, 16.518, 9.84], [-0.08, 5.626, 9.835], [-3.87, 10.939, 9.828], [-7.823, 11.044, 9.898], [2.032, 6.953, 9.924], [-5.83, 12.402, 9.954], [-3.355, 9.121, 11.395], [1.934, 2.922, 11.636], [-5.716, 8.287, 11.728], [-7.648, 15.258, 11.913], [-7.786, 9.817, 11.982], [0.088, 4.46, 12.0], [-5.77, 13.704, 12.022], [-0.449, 7.621, 12.064], [-3.664, 5.182, 12.165], [-1.257, 2.362, 12.192], [0.786, 1.22, 12.909], [-5.707, 6.199, 12.938], [-8.117, 12.53, 14.085], [2.466, 5.619, 14.389], [-7.615, 8.053, 14.431], [-2.927, 9.259, 14.478], [-2.059, 4.47, 14.503], [0.667, 2.791, 15.326], [-0.273, 7.399, 15.361], [-6.412, 15.248, 15.33], [-5.616, 10.78, 15.343], [-4.731, 6.423, 15.445], [-6.083, 12.977, 17.207], [-0.605, 9.64, 17.247], [0.215, 5.173, 17.21], [-5.297, 8.586, 17.304], [-10.784, 11.798, 17.346], [-8.028, 10.222, 18.029], [-8.818, 14.594, 18.001], [-1.742, 2.406, 18.0], [-2.536, 6.862, 18.062], [-3.33, 11.331, 18.065], [-6.463, 15.16, 20.413], [0.592, 2.988, 20.415], [-0.174, 7.423, 20.398], [-4.891, 6.311, 20.441], [-5.688, 10.747, 20.426], [-7.645, 7.99, 20.462], [-8.437, 12.412, 20.453], [2.555, 5.752, 20.428], [-2.161, 4.628, 20.446], [-2.924, 9.09, 20.471], [-6.074, 12.973, 22.754], [-10.774, 11.86, 22.744], [0.202, 5.187, 22.73], [-0.59, 9.644, 22.793], [-5.284, 8.528, 22.778], [-8.032, 10.194, 22.91], [-8.812, 14.638, 22.895], [-1.765, 2.429, 22.901], [-2.528, 6.863, 22.898], [-3.336, 11.308, 22.905], [-6.48, 15.182, 25.38], [0.592, 2.982, 25.355], [-0.2, 7.412, 25.37], [-4.905, 6.322, 25.352], [-5.679, 10.76, 25.381], [-8.429, 12.42, 25.373], [2.53, 5.746, 25.372], [-2.166, 4.644, 25.377], [-2.962, 9.082, 25.372], [-7.676, 7.967, 25.378], [-8.035, 10.199, 27.83], [-8.831, 14.623, 27.855], [-1.754, 2.419, 27.83], [-2.566, 6.863, 27.826], [-3.321, 11.31, 27.849], [-10.776, 11.848, 27.957], [0.185, 5.2, 27.957], [-0.59, 9.627, 27.951], [-5.3, 8.544, 27.958], [-6.073, 12.973, 27.982], [-8.44, 12.396, 30.32], [2.566, 5.771, 30.293], [-2.174, 4.638, 30.279], [-2.974, 9.061, 30.282], [-7.649, 7.996, 30.316], [-6.44, 15.208, 30.329], [0.604, 2.979, 30.327], [-0.202, 7.415, 30.291], [-4.919, 6.312, 30.32], [-5.714, 10.736, 30.32], [-8.039, 10.202, 32.784], [-8.764, 14.645, 32.704], [-1.751, 2.442, 32.697], [-2.576, 6.844, 32.69], [-3.39, 11.29, 32.687]]}}, {"contact_face": "(010)", "contact_strains_percent": [5.0, -5.3], "area_angstrom2": 108.7, "formula": "Ge67La30Si65Sn60", "electron_barrier_eV": 0.81, "hole_barrier_eV": 0.23, "interface_energy_J_per_m2": 0.39, "k_mesh": [4, 2, 1], "largest_force_eV_per_angstrom": 0.07, "relaxation_settled": true, "thickest_mixed_layer_angstrom": 0.0, "contact_atoms": 90, "contact_atoms_over_3.6_angstrom_from_the_semiconductors": 74, "structure_from_the_learned_potential": {"lattice_angstrom": [[3.921, 5.545, 0.0], [-11.762, 11.089, 0.0], [3.934, 0.026, 50.244]], "species": ["Sn", "Sn", "Sn", "Sn", "Sn", "Sn", "Sn", "Sn", "Sn", "Sn", "La", "La", "La", "La", "La", "Ge", "Si", "Ge", "Ge", "Si", "Ge", "Si", "Ge", "Si", "Si", "Ge", "Ge", "Si", "Si", "Ge", "Si", "Ge", "Ge", "Si", "Ge", "Si", "Si", "Si", "Ge", "Si", "Ge", "Ge", "Si", "Ge", "Si", "Ge", "Si", "Si", "Si", "Si", "Si", "Ge", "Ge", "Ge", "Ge", "Ge", "Si", "Si", "Si", "Si", "Si", "Ge", "Ge", "Ge", "Ge", "Ge", "Si", "Si", "Si", "Si", "Si", "Ge", "Ge", "Ge", "Ge", "Ge", "Si", "Si", "Si", "Si", "Si", "Ge", "Ge", "Ge", "Ge", "Ge", "Si", "Si", "Si", "Si", "Si", "Ge", "Ge", "Ge", "Ge", "Ge", "Si", "Si", "Si", "Si", "Si", "Ge", "Ge", "Ge", "Ge", "Ge", "Si", "Si", "Si", "Si", "Si", "Ge", "Ge", "Ge", "Ge", "Ge", "Ge", "Si", "Ge", "Si", "Ge", "Ge", "Si", "Ge", "Si", "Si", "Si", "Ge", "Si", "Ge", "Si", "Ge", "Ge", "Si", "Si", "Ge", "Ge", "Si", "Si", "Ge", "Ge", "Si", "Ge", "Si", "Ge", "Si", "Ge", "La", "La", "La", "La", "La", "Sn", "Sn", "Sn", "Sn", "Sn", "Sn", "Sn", "Sn", "Sn", "Sn", "La", "La", "La", "La", "La", "Sn", "Sn", "Sn", "Sn", "Sn", "Sn", "Sn", "Sn", "Sn", "Sn", "Sn", "Sn", "Sn", "Sn", "Sn", "La", "La", "La", "La", "La", "Sn", "Sn", "Sn", "Sn", "Sn", "Sn", "Sn", "Sn", "Sn", "Sn", "La", "La", "La", "La", "La", "Sn", "Sn", "Sn", "Sn", "Sn", "Sn", "Sn", "Sn", "Sn", "Sn", "Sn", "Sn", "Sn", "Sn", "Sn", "La", "La", "La", "La", "La"], "cartesian_positions_angstrom": [[-3.509, 5.542, -17.294], [1.415, 6.699, -17.266], [-9.626, 13.338, -16.925], [-4.2, 10.01, -16.91], [-8.848, 8.918, -16.535], [-1.098, 6.082, -15.563], [-1.82, 10.499, -15.254], [-0.233, 1.775, -15.253], [-6.484, 9.611, -14.842], [-7.201, 13.78, -14.744], [-3.007, 3.318, -14.441], [1.8, 4.607, -14.293], [-3.831, 7.626, -14.192], [-9.478, 11.227, -13.901], [-4.216, 12.273, -13.856], [-0.613, 6.381, -13.003], [-6.006, 13.95, -11.972], [-3.896, 9.631, -11.953], [-7.719, 9.636, -11.947], [-9.778, 13.895, -11.931], [-7.879, 15.504, -11.901], [-5.863, 8.07, -11.884], [-3.879, 4.388, -11.79], [-1.744, 8.267, -11.742], [-2.057, 2.704, -11.735], [-0.134, 4.179, -11.683], [-5.873, 12.476, -9.989], [-7.839, 11.059, -9.96], [-3.916, 11.012, -9.93], [-9.785, 12.519, -9.906], [-7.832, 16.67, -9.822], [-5.894, 6.901, -9.796], [1.954, 6.93, -9.748], [-3.898, 5.587, -9.758], [-1.922, 6.961, -9.723], [-0.002, 5.536, -9.71], [-5.866, 13.827, -7.945], [-9.762, 13.851, -7.883], [-7.854, 9.727, -7.919], [-5.916, 8.314, -7.861], [-3.956, 9.707, -7.885], [-7.806, 15.251, -7.879], [-1.958, 2.773, -7.803], [-3.904, 4.177, -7.815], [-1.965, 8.362, -7.81], [0.024, 4.127, -7.794], [-7.838, 11.078, -5.912], [-3.924, 5.565, -5.867], [-3.937, 11.087, -5.904], [-11.741, 11.076, -5.895], [0.005, 5.545, -5.866], [-5.884, 12.489, -5.92], [-1.956, 6.939, -5.874], [-5.897, 6.938, -5.887], [-9.784, 12.477, -5.899], [1.974, 6.914, -5.865], [-5.881, 13.861, -3.921], [-1.96, 8.317, -3.921], [-5.881, 8.317, -3.921], [-9.802, 13.861, -3.921], [-1.96, 2.772, -3.921], [-7.841, 9.703, -3.921], [-3.921, 4.158, -3.921], [-3.921, 9.703, -3.921], [-7.841, 15.248, -3.921], [0.0, 4.158, -3.921], [-7.841, 11.089, -1.96], [-3.921, 5.545, -1.96], [-3.921, 11.089, -1.96], [0.0, 0.0, -1.96], [0.0, 5.545, -1.96], [-5.881, 12.475, -1.96], [-1.96, 6.931, -1.96], [-5.881, 6.931, -1.96], [-9.802, 12.475, -1.96], [1.96, 6.931, -1.96], [-5.881, 13.861, 0.0], [-1.96, 8.317, 0.0], [-5.881, 8.317, 0.0], [-9.802, 13.861, 0.0], [-1.96, 2.772, 0.0], [-7.841, 9.703, 0.0], [-3.921, 4.158, 0.0], [-3.921, 9.703, 0.0], [-7.841, 15.248, 0.0], [0.0, 4.158, 0.0], [-7.841, 11.089, 1.96], [-3.921, 5.545, 1.96], [-3.921, 11.089, 1.96], [-11.762, 11.089, 1.96], [0.0, 5.545, 1.96], [-5.881, 12.475, 1.96], [-1.96, 6.931, 1.96], [-5.881, 6.931, 1.96], [-9.802, 12.475, 1.96], [1.96, 6.931, 1.96], [-5.881, 13.861, 3.921], [-1.96, 8.317, 3.921], [-5.881, 8.317, 3.921], [1.96, 2.772, 3.921], [-1.96, 2.772, 3.921], [-7.841, 9.703, 3.921], [-3.921, 4.158, 3.921], [-3.921, 9.703, 3.921], [-7.841, 15.248, 3.921], [0.0, 4.158, 3.921], [-7.826, 11.077, 5.893], [-3.942, 5.541, 5.904], [-3.922, 11.077, 5.912], [-11.764, 11.086, 5.868], [-0.01, 5.563, 5.868], [-5.869, 12.476, 5.9], [-1.982, 6.936, 5.887], [-5.888, 6.943, 5.918], [-9.795, 12.457, 5.866], [1.958, 6.936, 5.873], [-7.83, 15.211, 7.798], [-1.976, 2.81, 7.809], [0.004, 4.171, 7.814], [-9.812, 13.856, 7.806], [-7.815, 9.705, 7.874], [-3.965, 4.158, 7.884], [-2.004, 8.309, 7.862], [-3.942, 9.723, 7.918], [-5.85, 13.85, 7.884], [-5.876, 8.281, 7.94], [-7.862, 16.612, 9.721], [1.98, 6.951, 9.722], [0.008, 5.575, 9.758], [-9.822, 12.458, 9.746], [-7.842, 11.118, 9.818], [-1.985, 6.893, 9.797], [-5.878, 12.514, 9.904], [-3.93, 5.464, 9.928], [-3.933, 11.053, 9.959], [-5.888, 6.924, 9.979], [-7.998, 15.249, 11.693], [1.846, 2.669, 11.744], [-1.777, 2.721, 11.737], [0.028, 4.36, 11.782], [-7.89, 9.942, 11.891], [-1.959, 8.064, 11.884], [-3.821, 9.622, 11.938], [-5.873, 13.883, 11.934], [-3.924, 4.088, 11.949], [-6.019, 8.39, 11.963], [-0.656, 0.834, 13.002], [-4.233, 6.734, 13.878], [-5.564, 11.237, 13.9], [0.082, 7.648, 14.199], [-9.962, 10.182, 14.277], [0.924, 3.342, 14.443], [-7.216, 8.25, 14.751], [-2.572, 9.628, 14.838], [-1.825, 4.965, 15.246], [-8.071, 12.885, 15.25], [2.825, 6.106, 15.566], [-4.93, 8.94, 16.533], [-5.698, 13.363, 16.912], [-4.2, 4.486, 16.908], [-10.344, 12.269, 17.261], [0.409, 5.562, 17.28], [-1.483, 2.812, 17.954], [-8.434, 15.025, 17.969], [-7.586, 10.531, 17.8], [-2.98, 11.712, 17.685], [-2.3, 7.323, 17.806], [0.927, 3.374, 20.238], [-9.974, 10.038, 20.198], [-5.294, 11.181, 20.134], [-4.594, 6.683, 20.139], [0.086, 7.819, 20.206], [2.894, 6.157, 20.287], [-8.076, 12.732, 20.214], [-7.29, 8.324, 20.186], [-2.611, 9.535, 20.181], [-1.83, 5.108, 20.213], [-10.429, 12.242, 22.571], [-5.716, 13.351, 22.525], [-4.938, 8.931, 22.463], [-4.162, 4.507, 22.534], [0.549, 5.61, 22.572], [-1.415, 2.847, 22.702], [-8.461, 15.008, 22.692], [-7.671, 10.577, 22.702], [-2.976, 11.703, 22.724], [-2.203, 7.283, 22.697], [0.148, 7.844, 25.122], [0.945, 3.386, 25.122], [-10.032, 10.015, 25.121], [-5.333, 11.13, 25.122], [-4.544, 6.737, 25.122], [2.882, 6.146, 25.123], [-8.073, 12.8, 25.124], [-7.288, 8.379, 25.125], [-2.627, 9.467, 25.126], [-1.834, 5.056, 25.124], [-1.411, 2.85, 27.546], [-8.456, 15.011, 27.556], [-7.666, 10.579, 27.549], [-2.972, 11.705, 27.526], [-2.199, 7.282, 27.555], [0.554, 5.612, 27.666], [-10.425, 12.244, 27.665], [-5.712, 13.353, 27.707], [-4.934, 8.932, 27.769], [-4.16, 4.507, 27.699], [2.909, 6.162, 29.955], [-8.065, 12.736, 30.028], [-7.279, 8.326, 30.057], [-2.597, 9.538, 30.063], [-1.824, 5.107, 30.033], [0.101, 7.821, 30.035], [0.936, 3.376, 29.999], [-9.965, 10.038, 30.043], [-5.281, 11.182, 30.103], [-4.583, 6.686, 30.099], [-1.468, 2.814, 32.295], [-8.427, 15.029, 32.275], [-7.568, 10.537, 32.441], [-2.963, 11.719, 32.561], [-2.287, 7.327, 32.439]]}, "structure_relaxed_in_r2scan": {"lattice_angstrom": [[3.921, 5.545, 0.0], [-11.762, 11.089, 0.0], [3.972, 0.04, 50.345]], "species": ["Sn", "Sn", "Sn", "Sn", "Sn", "Sn", "Sn", "Sn", "Sn", "Sn", "La", "La", "La", "La", "La", "Ge", "Si", "Ge", "Ge", "Si", "Ge", "Si", "Ge", "Si", "Si", "Ge", "Ge", "Si", "Si", "Ge", "Si", "Ge", "Ge", "Si", "Ge", "Si", "Si", "Si", "Ge", "Si", "Ge", "Ge", "Si", "Ge", "Si", "Ge", "Si", "Si", "Si", "Si", "Si", "Ge", "Ge", "Ge", "Ge", "Ge", "Si", "Si", "Si", "Si", "Si", "Ge", "Ge", "Ge", "Ge", "Ge", "Si", "Si", "Si", "Si", "Si", "Ge", "Ge", "Ge", "Ge", "Ge", "Si", "Si", "Si", "Si", "Si", "Ge", "Ge", "Ge", "Ge", "Ge", "Si", "Si", "Si", "Si", "Si", "Ge", "Ge", "Ge", "Ge", "Ge", "Si", "Si", "Si", "Si", "Si", "Ge", "Ge", "Ge", "Ge", "Ge", "Si", "Si", "Si", "Si", "Si", "Ge", "Ge", "Ge", "Ge", "Ge", "Ge", "Si", "Ge", "Si", "Ge", "Ge", "Si", "Ge", "Si", "Si", "Si", "Ge", "Si", "Ge", "Si", "Ge", "Ge", "Si", "Si", "Ge", "Ge", "Si", "Si", "Ge", "Ge", "Si", "Ge", "Si", "Ge", "Si", "Ge", "La", "La", "La", "La", "La", "Sn", "Sn", "Sn", "Sn", "Sn", "Sn", "Sn", "Sn", "Sn", "Sn", "La", "La", "La", "La", "La", "Sn", "Sn", "Sn", "Sn", "Sn", "Sn", "Sn", "Sn", "Sn", "Sn", "Sn", "Sn", "Sn", "Sn", "Sn", "La", "La", "La", "La", "La", "Sn", "Sn", "Sn", "Sn", "Sn", "Sn", "Sn", "Sn", "Sn", "Sn", "La", "La", "La", "La", "La", "Sn", "Sn", "Sn", "Sn", "Sn", "Sn", "Sn", "Sn", "Sn", "Sn", "Sn", "Sn", "Sn", "Sn", "Sn", "La", "La", "La", "La", "La"], "cartesian_positions_angstrom": [[-3.513, 5.542, -17.291], [1.322, 6.665, -17.301], [-9.676, 13.288, -16.915], [-4.224, 10.037, -16.884], [-8.872, 8.918, -16.49], [-1.125, 6.022, -15.541], [-1.852, 10.478, -15.25], [-0.263, 1.762, -15.272], [-6.509, 9.62, -14.82], [-7.193, 13.765, -14.702], [-3.057, 3.266, -14.442], [1.792, 4.59, -14.268], [-3.839, 7.573, -14.156], [-9.532, 11.242, -13.822], [-4.208, 12.261, -13.752], [-0.554, 6.396, -13.0], [-6.02, 13.959, -11.93], [-3.902, 9.618, -11.946], [-7.715, 9.636, -11.922], [-9.79, 13.909, -11.9], [-7.887, 15.508, -11.883], [-5.868, 8.068, -11.865], [-3.871, 4.435, -11.821], [-1.727, 8.271, -11.736], [-2.026, 2.742, -11.741], [-0.128, 4.211, -11.633], [-5.862, 12.451, -9.963], [-7.846, 11.074, -9.928], [-3.897, 10.985, -9.902], [-9.796, 12.534, -9.876], [-7.844, 16.691, -9.814], [-5.885, 6.886, -9.791], [1.954, 6.968, -9.751], [-3.884, 5.581, -9.751], [-1.915, 6.963, -9.708], [0.02, 5.559, -9.668], [-5.866, 13.839, -7.933], [-9.759, 13.866, -7.858], [-7.846, 9.719, -7.906], [-5.91, 8.301, -7.857], [-3.954, 9.696, -7.862], [-7.808, 15.263, -7.879], [-1.956, 2.783, -7.794], [-3.9, 4.181, -7.809], [-1.956, 8.366, -7.797], [0.025, 4.132, -7.776], [-7.839, 11.079, -5.906], [-3.924, 5.565, -5.866], [-3.936, 11.087, -5.895], [-11.738, 11.076, -5.89], [0.008, 5.55, -5.856], [-5.882, 12.487, -5.916], [-1.955, 6.941, -5.871], [-5.897, 6.938, -5.882], [-9.783, 12.477, -5.892], [1.978, 6.918, -5.865], [-5.881, 13.861, -3.921], [-1.96, 8.317, -3.921], [-5.881, 8.317, -3.921], [-9.802, 13.861, -3.921], [-1.96, 2.772, -3.921], [-7.841, 9.703, -3.921], [-3.921, 4.158, -3.921], [-3.921, 9.703, -3.921], [-7.841, 15.248, -3.921], [0.0, 4.158, -3.921], [-7.841, 11.089, -1.96], [-3.921, 5.545, -1.96], [-3.921, 11.089, -1.96], [0.0, 0.0, -1.96], [0.0, 5.545, -1.96], [-5.881, 12.475, -1.96], [-1.96, 6.931, -1.96], [-5.881, 6.931, -1.96], [-9.802, 12.475, -1.96], [1.96, 6.931, -1.96], [-5.881, 13.861, 0.0], [-1.96, 8.317, 0.0], [-5.881, 8.317, 0.0], [-9.802, 13.861, 0.0], [-1.96, 2.772, 0.0], [-7.841, 9.703, 0.0], [-3.921, 4.158, 0.0], [-3.921, 9.703, 0.0], [-7.841, 15.248, 0.0], [0.0, 4.158, 0.0], [-7.841, 11.089, 1.96], [-3.921, 5.545, 1.96], [-3.921, 11.089, 1.96], [-11.762, 11.089, 1.96], [0.0, 5.545, 1.96], [-5.881, 12.475, 1.96], [-1.96, 6.931, 1.96], [-5.881, 6.931, 1.96], [-9.802, 12.475, 1.96], [1.96, 6.931, 1.96], [-5.881, 13.861, 3.921], [-1.96, 8.317, 3.921], [-5.881, 8.317, 3.921], [1.96, 2.772, 3.921], [-1.96, 2.772, 3.921], [-7.841, 9.703, 3.921], [-3.921, 4.158, 3.921], [-3.921, 9.703, 3.921], [-7.841, 15.248, 3.921], [0.0, 4.158, 3.921], [-7.82, 11.076, 5.888], [-3.938, 5.542, 5.893], [-3.92, 11.078, 5.906], [-11.756, 11.093, 5.855], [-0.006, 5.565, 5.864], [-5.864, 12.475, 5.89], [-1.98, 6.938, 5.881], [-5.884, 6.942, 5.914], [-9.787, 12.461, 5.863], [1.962, 6.939, 5.867], [-7.82, 15.218, 7.771], [-1.961, 2.819, 7.791], [0.016, 4.177, 7.802], [-9.801, 13.87, 7.79], [-7.81, 9.717, 7.874], [-3.958, 4.15, 7.857], [-1.993, 8.299, 7.856], [-3.93, 9.717, 7.905], [-5.841, 13.865, 7.854], [-5.87, 8.292, 7.929], [-7.828, 16.645, 9.662], [1.999, 6.96, 9.699], [0.032, 5.575, 9.744], [-9.812, 12.507, 9.744], [-7.846, 11.146, 9.805], [-1.968, 6.881, 9.787], [-5.878, 12.535, 9.872], [-3.902, 5.439, 9.896], [-3.93, 11.071, 9.927], [-5.866, 6.904, 9.957], [-7.977, 15.299, 11.626], [1.897, 2.728, 11.737], [-1.735, 2.727, 11.722], [0.049, 4.422, 11.807], [-7.887, 9.964, 11.871], [-1.948, 8.062, 11.86], [-3.797, 9.624, 11.916], [-5.874, 13.915, 11.894], [-3.908, 4.075, 11.936], [-6.028, 8.41, 11.923], [-0.573, 0.857, 12.984], [-4.212, 6.722, 13.742], [-5.601, 11.256, 13.796], [0.087, 7.584, 14.143], [-9.966, 10.17, 14.242], [0.875, 3.283, 14.427], [-7.195, 8.242, 14.69], [-2.584, 9.635, 14.788], [-1.842, 4.946, 15.218], [-8.085, 12.882, 15.235], [2.802, 6.05, 15.52], [-4.94, 8.939, 16.465], [-5.733, 13.314, 16.888], [-4.204, 4.511, 16.862], [-10.416, 12.236, 17.278], [0.424, 5.561, 17.272], [-1.474, 2.825, 17.884], [-8.467, 14.983, 17.912], [-7.648, 10.508, 17.753], [-2.993, 11.701, 17.686], [-2.271, 7.326, 17.759], [0.918, 3.37, 20.23], [-10.016, 10.015, 20.195], [-5.321, 11.172, 20.156], [-4.578, 6.698, 20.157], [0.111, 7.823, 20.186], [2.881, 6.148, 20.257], [-8.135, 12.709, 20.195], [-7.308, 8.324, 20.183], [-2.614, 9.518, 20.183], [-1.811, 5.104, 20.195], [-10.443, 12.23, 22.578], [-5.709, 13.349, 22.55], [-4.935, 8.931, 22.528], [-4.175, 4.503, 22.535], [0.548, 5.606, 22.573], [-1.419, 2.85, 22.673], [-8.475, 14.99, 22.674], [-7.675, 10.58, 22.662], [-2.97, 11.705, 22.7], [-2.202, 7.269, 22.661], [0.15, 7.826, 25.137], [0.933, 3.384, 25.137], [-10.037, 10.028, 25.137], [-5.344, 11.157, 25.135], [-4.533, 6.713, 25.138], [2.882, 6.146, 25.137], [-8.068, 12.801, 25.136], [-7.285, 8.392, 25.135], [-2.624, 9.457, 25.135], [-1.854, 5.038, 25.137], [-1.412, 2.853, 27.602], [-8.471, 14.993, 27.6], [-7.67, 10.582, 27.609], [-2.969, 11.706, 27.57], [-2.195, 7.272, 27.613], [0.555, 5.609, 27.705], [-10.437, 12.234, 27.694], [-5.706, 13.352, 27.724], [-4.93, 8.931, 27.742], [-4.169, 4.507, 27.74], [2.894, 6.154, 30.028], [-8.118, 12.716, 30.085], [-7.296, 8.331, 30.097], [-2.594, 9.527, 30.098], [-1.794, 5.11, 30.09], [0.128, 7.828, 30.097], [0.932, 3.376, 30.055], [-10.003, 10.021, 30.083], [-5.307, 11.178, 30.122], [-4.564, 6.705, 30.119], [-1.449, 2.838, 32.416], [-8.445, 14.993, 32.384], [-7.626, 10.518, 32.538], [-2.97, 11.713, 32.601], [-2.244, 7.337, 32.53]]}}], "notes_on_the_results": {"notes": ["at hole barriers under 0.13 eV the Fermi level is inside r²SCAN's own valence band, whose holes may hold the barrier up", "the search could add or remove atoms at the chemical potentials given, as if from a reservoir, and the interface energy includes what that gained; had the two crystals been their only source, with pure elements left over, the same cells would give 1.01 J/m², or less if those elements reacted in turn"]}, "run_times": ["structure search with the learned potential PET-MAD, 2 runs (222 atoms): 1,111 to 1,326 s each on 16 vCPUs (AMD EPYC).", "r²SCAN relaxation in our DFT code, 2 runs (222 atoms): 260 to 311 s each on 60 vCPUs (AMD EPYC, Intel Xeon).", "r²SCAN single point in our DFT code (222 atoms): 741 s on 60 vCPUs (AMD EPYC).", "r²SCAN single point in our DFT code (222 atoms): 225 s on 60 vCPUs (Intel Xeon)."]}